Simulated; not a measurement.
{"formula": "Ni12ZnGe3", "space_group": "P4/mmm", "property": "electric field gradients and quadrupole couplings", "method": {"name": "r²SCAN", "program": "our DFT code", "known_error": "In our tests on 74 crystals, none a known magnet or with a U, 83 quadrupole couplings lay typically 10% from the measured ones, but small ones can be far off, and in four salts with nearly degenerate d orbitals Fe's Mössbauer splittings were mostly 1.6 to 3 times too large."}, "notes": ["The gradients are for atoms at rest. Vzz is the tensor's principal value of largest size. A coupling is the size of eQVzz/h, for the isotope's tabulated quadrupole moment Q (Stone, IAEA, INDC(NDS)-0833, 2021). A site's number counts its element's sites in the structure's order.", "The gradients are those of the magnetic state, whose order, uneven filling of the orbitals or slight distortion can give a site a gradient or an asymmetry that the structure's symmetry forbids. Where it makes a site's atoms differ, the largest is given. An NQR line leaves out the hyperfine field of that order, which would split it.", "The remaining notes are on the crystal's structure and ground state.", "r²SCAN can give a metal moments that are too large, or that the real one lacks, and can choose the wrong order."], "caution": "Some of these results are doubtful; see the notes after them.", "structure": {"cell": {"a": 3.533, "c": 14.145}, "sites": [["Ni", "1a", 0, 0, 0], ["Ni", "1b", 0, 0, 0.5], ["Ni", "2g", 0, 0, 0.2516], ["Ni", "4i", 0, 0.5, 0.1256], ["Ni", "4i", 0, 0.5, 0.375], ["Zn", "1c", 0.5, 0.5, 0], ["Ge", "1d", 0.5, 0.5, 0.5], ["Ge", "2h", 0.5, 0.5, 0.2478]], "relaxed_in": "r²SCAN", "starting_structure": "a calculated one, made by putting other elements into a structure from the Materials Project or the Crystallography Open Database and relaxing it with the learned potential PET-OMat"}, "values": {"sites": {"Ni1": {"Vzz_1e21_V_per_m2": 0.61, "asymmetry": 0.0, "isotope": "61Ni", "quadrupole_coupling_size_MHz": 2.39, "highest_NQR_line_MHz": 1.2}, "Ni2": {"Vzz_1e21_V_per_m2": -4.77, "asymmetry": 0.0, "isotope": "61Ni", "quadrupole_coupling_size_MHz": 18.7, "highest_NQR_line_MHz": 9.34}, "Ni3": {"Vzz_1e21_V_per_m2": -4.16, "asymmetry": 0.0, "isotope": "61Ni", "quadrupole_coupling_size_MHz": 16.3, "highest_NQR_line_MHz": 8.14}, "Ni4": {"Vzz_1e21_V_per_m2": -1.77, "asymmetry": 0.29, "isotope": "61Ni", "quadrupole_coupling_size_MHz": 6.92, "highest_NQR_line_MHz": 3.51}, "Ni5": {"Vzz_1e21_V_per_m2": -4.45, "asymmetry": 0.06, "isotope": "61Ni", "quadrupole_coupling_size_MHz": 17.4, "highest_NQR_line_MHz": 8.72}, "Zn": {"Vzz_1e21_V_per_m2": 0.33, "asymmetry": 0.0, "Vzz_axis": "along c", "isotope": "67Zn", "quadrupole_coupling_size_MHz": 0.969, "highest_NQR_line_MHz": 0.291}, "Ge1": {"Vzz_1e21_V_per_m2": 0.17, "asymmetry": 0.0, "isotope": "73Ge", "quadrupole_coupling_size_MHz": 0.786, "highest_NQR_line_MHz": 0.131}, "Ge2": {"Vzz_1e21_V_per_m2": -0.04, "asymmetry": 0.0, "isotope": "73Ge", "quadrupole_coupling_size_MHz": 0.209, "highest_NQR_line_MHz": 0.035}}}, "ground_state": {"method": "r²SCAN", "program": "our DFT code", "energy_above_hull_meV_per_atom": 6, "magnetic_order": "ferromagnetic", "kind_of_order_is_decided_in_this_method": false}, "notes_on_the_results": {"notes": ["The gradient at Ni1, Ni2, Ni3, Ni4 and Ni5 is less sure than the known error says. In our repeats of gradients over 0.3 × 10²¹ V/m² that passed our other checks, our DFT code's and VASP's sizes differed by over a quarter at 17 of 48 sites of Ni and 12 of 44 of Ir, against 4% of all others.", "At Ni1, Ni2, Ni3, Ni4, Ni5, Ge1 and Ge2, a coarser mesh of k-points may change the gradient by up to a quarter, or by 0.04 × 10²¹ V/m² where it is small.", "The remaining notes are on the crystal's structure and ground state.", "The magnetic order is undecided, since the lowest states are too close to rank with confidence."]}, "run_times": {"this_property": ["Our DFT code, r²SCAN single point with electric field gradients, 2 runs (16 atoms, spin-polarised): 25 s (484 k-points) and 1.7 min (1,014 k-points) on 16 vCPUs."]}}